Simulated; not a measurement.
{"material": "monolayer SnSe on W(100)", "family": "contacts to monolayer semiconductors", "design": {"channel": "SnSe", "contact": "W", "face": "(100)"}, "system": "monolayer SnSe on W(100)", "channel": "SnSe", "contact": "W", "contact_structure": "bcc", "contact_face": "(100)", "method": "One unstrained sheet on a slab of the contact, relaxed in r²SCAN+rVV10 by our DFT code, with 0.1 eV of Gaussian smearing, from a structure that the learned potential PET-MAD had chosen and relaxed. The free sheet's HSE06 band edges, with spin–orbit shifts from r²SCAN in VASP, are placed by the electrostatic potential at the sheet's innermost atoms. The values are the cells' weighted mean.", "check_against_measurements": {"summary": "Against published spectra of 18 monolayers on clean conductors (such as those of Bruix et al.), hole barriers were 0.20 eV off (root mean square, and 0.64 at worst), and the change from one channel to another 0.13 eV off, while three monolayer transistors' electron barriers (Xing et al. and Liu et al.) were 0.16 to 0.63 eV under the calculated ones. The change from one contact to another is much less sure: in those spectra it was 0.23 eV off, no better than predicting no change (0.20), and in devices, mostly of thicker flakes that were calculated as one sheet, it was 0.34 eV off against 0.42, a gain that rests on one laboratory's series, with only 5 of 14 large calculated changes measured at half their size or more. One more measured contact gave no result, as its relaxation didn't settle. A later comparison, with one spectrum each of MoSSe, WSSe, PtTe₂, phosphorene, arsenene and PbI₂ (such as that of Sakano et al.), was worse: their hole barriers were 0.38 eV off (0.73 for phosphorene), and a change of channel 0.41 eV, against 0.73 for predicting none. Beyond those, only the dichalcogenides of Mo and W, PtSe₂, InSe and GaSe were compared. The other properties, the metallic compounds and most of the other contacts weren't.", "properties": {"electron barrier": {"bar": "missed, with an error of 0.23 eV in a change of contact in spectra, against 0.20 for predicting no change, though it met the bar in devices and, over all the spectra, for a change of channel", "least_change_taken_as_resolved": "0.45 eV"}, "hole barrier": {"bar": "missed, with an error of 0.23 eV in a change of contact in spectra, against 0.20 for predicting no change, though it met the bar in devices and, over all the spectra, for a change of channel", "least_change_taken_as_resolved": "0.45 eV"}}, "failed": {"a barrier's change between two contacts, against spectra": "an error in a change of 0.23 eV, against a bar of 0.40 and 0.20 for predicting no change, though it beat that against devices"}}, "limits": "This is an ideal, clean and static contact to an undoped sheet, unlike a metal that is evaporated straight onto one. The free sheet's edges are moved rigidly, which leaves out the contact's screening of the gap and the mixing of their states. Barriers read from transistors can be far lower. Only pure Fe, Co and Ni have spin, and no charge density wave is looked for, though a contact's free top layer can relax into one. The sheet can shift one thin slab's work function by up to about 0.3 eV.", "caution": "Some of these results are doubtful; see the notes after them.", "definitions": "The electron barrier is the sheet's conduction edge less the Fermi level, and the hole barrier the Fermi level less its valence edge. The spacing is between the two facing planes of atoms. The work of separation parts the two without letting either relax.", "free_sheet": {"structure": "puckered", "lattice_A": [4.163, 4.5], "ionisation_energy_eV": 4.752, "electron_affinity_eV": 3.206}, "values": {"electron_barrier_eV": 0.779, "hole_barrier_eV": 0.767, "work_function_of_slab_underside_eV": 4.197, "vacuum_level_change_on_adding_sheet_eV": 0.358, "rigid_work_of_separation_J_per_m2": 4.384, "spacing_between_outer_planes_A": 1.804}, "cells": [{"contact_thickness": "6 planes", "contact_strains": [0.0192, -0.0095], "area_A2": 131.15, "weight": 0.5, "values": {"electron_barrier_eV": 0.739, "hole_barrier_eV": 0.806, "work_function_of_slab_underside_eV": 4.21, "vacuum_level_change_on_adding_sheet_eV": 0.372, "rigid_work_of_separation_J_per_m2": 4.394, "spacing_between_outer_planes_A": 1.805}, "largest_force_eV_per_A": 0.038, "structure_from_learned_potential": {"cell_A": [[4.163, 9.0, 0.0], [-12.489, 4.5, 0.0], [0.0, 0.0, 28.288]], "symbols": ["Sn", "Sn", "Se", "Se", "Sn", "Sn", "Se", "Se", "Sn", "Sn", "Se", "Se", "Sn", "Sn", "Se", "Se", "Sn", "Sn", "Se", "Se", "Sn", "Sn", "Se", "Se", "Sn", "Sn", "Se", "Se", "W", "W", "W", "W", "W", "W", "W", "W", "W", "W", "W", "W", "W", "W", "W", "W", "W", "W", "W", "W", "W", "W", "W", "W", "W", "W", "W", "W", "W", "W", "W", "W", "W", "W", "W", "W", "W", "W", "W", "W", "W", "W", "W", "W", "W", "W", "W", "W", "W", "W", "W", "W", "W", "W", "W", "W", "W", "W", "W", "W", "W", "W", "W", "W", "W", "W", "W", "W", "W", "W", "W", "W", "W", "W", "W", "W", "W", "W"], "positions_A": [[-9.972, 12.116, 16.527], [-6.475, 12.654, 19.556], [-7.624, 10.31, 20.151], [-6.805, 13.086, 16.778], [-9.539, 15.372, 16.439], [-6.737, 17.393, 19.066], [-8.768, 15.718, 19.03], [-6.532, 17.792, 16.285], [-3.806, 11.383, 16.413], [-2.065, 13.346, 19.607], [-4.145, 11.373, 19.033], [-1.788, 14.346, 16.864], [-4.415, 14.801, 16.808], [-2.277, 17.282, 19.039], [-4.627, 15.699, 19.306], [-3.062, 17.825, 16.254], [-0.714, 7.854, 16.445], [2.037, 6.337, 20.871], [-0.645, 5.541, 21.282], [1.763, 8.123, 18.982], [-0.452, 11.136, 16.47], [1.735, 13.422, 19.49], [-0.245, 11.415, 19.106], [1.406, 14.037, 16.716], [0.25, 17.219, 16.507], [1.895, 16.634, 21.288], [-0.154, 14.958, 20.894], [2.001, 17.323, 18.665], [1.01, 9.387, 14.728], [0.744, 6.202, 14.677], [0.37, 3.141, 14.563], [0.075, -0.008, 14.738], [-2.216, 9.689, 14.685], [-2.533, 6.518, 14.701], [-2.845, 3.522, 14.759], [-5.502, 9.954, 14.652], [-5.849, 6.94, 14.774], [-6.116, 3.861, 14.75], [-8.716, 10.304, 14.704], [-8.965, 7.439, 14.684], [-9.379, 4.111, 14.724], [2.4, 7.637, 13.195], [2.106, 4.53, 13.096], [-10.738, 5.887, 13.204], [-6.901, 11.732, 13.216], [-0.791, 7.966, 13.202], [-1.094, 4.846, 13.194], [-1.447, 1.725, 13.179], [-4.013, 8.299, 13.215], [-4.334, 5.193, 13.23], [-4.64, 2.094, 13.203], [-7.202, 8.632, 13.123], [-7.551, 5.536, 13.235], [-3.683, 11.427, 13.192], [-8.646, 10.385, 11.562], [-8.967, 7.27, 11.562], [-9.287, 4.154, 11.562], [-5.444, 10.039, 11.562], [0.64, 6.231, 11.562], [0.32, 3.116, 11.562], [-8.326, 13.501, 11.562], [-2.562, 6.577, 11.562], [-2.882, 3.462, 11.562], [0.961, 9.347, 11.562], [-5.764, 6.924, 11.562], [-6.085, 3.808, 11.562], [-2.242, 9.693, 11.562], [-7.205, 8.654, 10.047], [-7.526, 5.539, 10.047], [-3.683, 11.424, 10.047], [-4.003, 8.308, 10.047], [-10.408, 9.0, 10.047], [-10.728, 5.885, 10.047], [-6.885, 11.77, 10.047], [-1.121, 4.846, 10.047], [-1.441, 1.731, 10.047], [2.402, 7.616, 10.047], [-4.323, 5.193, 10.047], [-4.644, 2.077, 10.047], [-0.801, 7.962, 10.047], [-5.764, 6.924, 8.377], [-6.085, 3.808, 8.377], [-2.242, 9.693, 8.377], [-2.562, 6.577, 8.377], [-8.967, 7.27, 8.377], [-9.287, 4.154, 8.377], [-5.444, 10.039, 8.377], [0.32, 3.116, 8.377], [0.0, 0.0, 8.377], [-8.646, 10.385, 8.377], [-2.882, 3.462, 8.377], [0.961, 9.347, 8.377], [0.64, 6.231, 8.377], [-4.323, 5.193, 7.0], [-4.644, 2.077, 7.0], [-0.801, 7.962, 7.0], [-1.121, 4.846, 7.0], [-7.526, 5.539, 7.0], [-3.683, 11.424, 7.0], [-4.003, 8.308, 7.0], [-10.728, 5.885, 7.0], [-6.885, 11.77, 7.0], [-7.205, 8.654, 7.0], [-1.441, 1.731, 7.0], [2.402, 7.616, 7.0], [-10.408, 9.0, 7.0]]}, "structure_after_dft": {"cell_A": [[4.163, 9.0, 0.0], [-12.489, 4.5, 0.0], [0.0, 0.0, 28.288]], "symbols": ["Sn", "Sn", "Se", "Se", "Sn", "Sn", "Se", "Se", "Sn", "Sn", "Se", "Se", "Sn", "Sn", "Se", "Se", "Sn", "Sn", "Se", "Se", "Sn", "Sn", "Se", "Se", "Sn", "Sn", "Se", "Se", "W", "W", "W", "W", "W", "W", "W", "W", "W", "W", "W", "W", "W", "W", "W", "W", "W", "W", "W", "W", "W", "W", "W", "W", "W", "W", "W", "W", "W", "W", "W", "W", "W", "W", "W", "W", "W", "W", "W", "W", "W", "W", "W", "W", "W", "W", "W", "W", "W", "W", "W", "W", "W", "W", "W", "W", "W", "W", "W", "W", "W", "W", "W", "W", "W", "W", "W", "W", "W", "W", "W", "W", "W", "W", "W", "W", "W", "W"], "positions_A": [[-9.924, 12.09, 16.473], [-6.745, 12.488, 19.586], [-7.307, 10.001, 20.419], [-6.818, 13.174, 16.812], [-9.54, 15.41, 16.393], [-6.606, 17.306, 18.975], [-8.827, 15.903, 19.047], [-6.518, 17.715, 16.247], [-3.821, 11.41, 16.372], [-2.127, 13.221, 19.644], [-4.147, 11.399, 18.992], [-1.87, 14.356, 16.915], [-4.458, 14.79, 16.847], [-1.815, 17.206, 18.935], [-4.574, 15.624, 19.318], [-3.043, 17.794, 16.154], [-0.699, 7.779, 16.409], [2.331, 6.027, 20.789], [-0.71, 5.785, 21.064], [2.552, 8.024, 19.06], [-0.432, 11.123, 16.4], [1.847, 13.568, 19.32], [-0.083, 11.551, 19.095], [1.213, 14.055, 16.729], [0.234, 17.258, 16.494], [1.946, 16.976, 21.114], [-0.23, 15.484, 20.477], [2.254, 17.734, 18.539], [1.018, 9.373, 14.704], [0.745, 6.178, 14.662], [0.341, 3.117, 14.548], [0.09, 0.007, 14.722], [-2.222, 9.692, 14.638], [-2.562, 6.532, 14.71], [-2.833, 3.543, 14.722], [-5.468, 9.984, 14.62], [-5.87, 6.89, 14.722], [-6.101, 3.857, 14.746], [-8.706, 10.333, 14.651], [-8.963, 7.397, 14.682], [-9.367, 4.105, 14.704], [2.401, 7.628, 13.192], [2.092, 4.525, 13.118], [-10.737, 5.883, 13.178], [-6.887, 11.739, 13.187], [-0.782, 7.964, 13.21], [-1.107, 4.859, 13.182], [-1.455, 1.725, 13.166], [-4.015, 8.292, 13.202], [-4.341, 5.196, 13.201], [-4.633, 2.087, 13.199], [-7.208, 8.642, 13.16], [-7.552, 5.531, 13.218], [-3.677, 11.423, 13.183], [-8.646, 10.385, 11.574], [-8.967, 7.27, 11.574], [-9.287, 4.154, 11.574], [-5.444, 10.039, 11.574], [0.64, 6.231, 11.574], [0.32, 3.116, 11.574], [-8.326, 13.501, 11.574], [-2.562, 6.577, 11.574], [-2.882, 3.462, 11.574], [0.961, 9.347, 11.574], [-5.764, 6.924, 11.574], [-6.085, 3.808, 11.574], [-2.242, 9.693, 11.574], [-7.205, 8.654, 10.058], [-7.526, 5.539, 10.058], [-3.683, 11.424, 10.058], [-4.003, 8.308, 10.058], [-10.408, 9.0, 10.058], [-10.728, 5.885, 10.058], [-6.885, 11.77, 10.058], [-1.121, 4.846, 10.058], [-1.441, 1.731, 10.058], [2.402, 7.616, 10.058], [-4.323, 5.193, 10.058], [-4.644, 2.077, 10.058], [-0.801, 7.962, 10.058], [-5.764, 6.924, 8.42], [-6.085, 3.808, 8.42], [-2.242, 9.693, 8.42], [-2.562, 6.577, 8.42], [-8.967, 7.27, 8.42], [-9.287, 4.154, 8.42], [-5.444, 10.039, 8.42], [0.32, 3.116, 8.42], [0.0, 0.0, 8.42], [-8.646, 10.385, 8.42], [-2.882, 3.462, 8.42], [0.961, 9.347, 8.42], [0.64, 6.231, 8.42], [-4.323, 5.193, 7.045], [-4.644, 2.077, 7.045], [-0.801, 7.962, 7.045], [-1.121, 4.846, 7.045], [-7.526, 5.539, 7.045], [-3.683, 11.424, 7.045], [-4.003, 8.308, 7.045], [-10.728, 5.885, 7.045], [-6.885, 11.77, 7.045], [-7.205, 8.654, 7.045], [-1.441, 1.731, 7.045], [2.402, 7.616, 7.045], [-10.408, 9.0, 7.045]]}}, {"contact_thickness": "7 planes", "contact_strains": [0.0192, -0.0095], "area_A2": 131.15, "weight": 0.5, "values": {"electron_barrier_eV": 0.818, "hole_barrier_eV": 0.727, "work_function_of_slab_underside_eV": 4.184, "vacuum_level_change_on_adding_sheet_eV": 0.344, "rigid_work_of_separation_J_per_m2": 4.375, "spacing_between_outer_planes_A": 1.804}, "largest_force_eV_per_A": 0.021, "structure_from_learned_potential": {"cell_A": [[4.163, 9.0, 0.0], [-12.489, 4.5, 0.0], [0.0, 0.0, 29.849]], "symbols": ["Sn", "Sn", "Se", "Se", "Sn", "Sn", "Se", "Se", "Sn", "Sn", "Se", "Se", "Sn", "Sn", "Se", "Se", "Sn", "Sn", "Se", "Se", "Sn", "Sn", "Se", "Se", "Sn", "Sn", "Se", "Se", "W", "W", "W", "W", "W", "W", "W", "W", "W", "W", "W", "W", "W", "W", "W", "W", "W", "W", "W", "W", "W", "W", "W", "W", "W", "W", "W", "W", "W", "W", "W", "W", "W", "W", "W", "W", "W", "W", "W", "W", "W", "W", "W", "W", "W", "W", "W", "W", "W", "W", "W", "W", "W", "W", "W", "W", "W", "W", "W", "W", "W", "W", "W", "W", "W", "W", "W", "W", "W", "W", "W", "W", "W", "W", "W", "W", "W", "W", "W", "W", "W", "W", "W", "W", "W", "W", "W", "W", "W", "W", "W"], "positions_A": [[-9.959, 12.11, 18.077], [-6.506, 12.706, 21.115], [-7.99, 10.456, 21.569], [-6.809, 13.109, 18.352], [-9.531, 15.372, 18.006], [-6.836, 17.437, 20.757], [-8.768, 15.57, 20.569], [-6.547, 17.809, 17.882], [-3.819, 11.38, 18.005], [-2.013, 13.413, 21.224], [-4.178, 11.408, 20.628], [-1.784, 14.357, 18.449], [-4.417, 14.807, 18.402], [-2.458, 17.368, 20.701], [-4.643, 15.646, 20.896], [-3.049, 17.84, 17.88], [-0.712, 7.855, 18.053], [2.097, 7.079, 22.673], [-0.225, 5.618, 22.762], [1.501, 8.184, 20.403], [-0.453, 11.138, 18.05], [1.78, 13.315, 21.088], [-0.282, 11.419, 20.684], [1.46, 14.024, 18.302], [0.248, 17.21, 18.054], [2.033, 16.546, 22.849], [0.025, 14.799, 22.672], [1.903, 17.282, 20.243], [1.011, 9.388, 16.312], [0.745, 6.204, 16.258], [0.385, 3.148, 16.143], [0.077, -0.011, 16.311], [-2.214, 9.691, 16.272], [-2.526, 6.511, 16.284], [-2.85, 3.52, 16.341], [-5.513, 9.952, 16.24], [-5.871, 6.96, 16.374], [-6.115, 3.871, 16.342], [-8.745, 10.26, 16.311], [-8.952, 7.459, 16.28], [-9.382, 4.112, 16.313], [2.402, 7.635, 14.759], [2.103, 4.526, 14.654], [-10.733, 5.888, 14.768], [-6.894, 11.735, 14.778], [-0.793, 7.97, 14.768], [-1.094, 4.844, 14.756], [-1.446, 1.723, 14.743], [-4.013, 8.3, 14.78], [-4.332, 5.197, 14.797], [-4.641, 2.092, 14.769], [-7.204, 8.636, 14.685], [-7.548, 5.535, 14.8], [-3.679, 11.427, 14.765], [-8.646, 10.385, 13.166], [-8.967, 7.27, 13.166], [-9.287, 4.154, 13.166], [-5.444, 10.039, 13.166], [0.64, 6.231, 13.166], [0.32, 3.116, 13.166], [-8.326, 13.501, 13.166], [-2.562, 6.577, 13.166], [-2.882, 3.462, 13.166], [0.961, 9.347, 13.166], [-5.764, 6.924, 13.166], [-6.085, 3.808, 13.166], [-2.242, 9.693, 13.166], [-7.205, 8.654, 11.582], [-7.526, 5.539, 11.582], [-3.683, 11.424, 11.582], [-4.003, 8.308, 11.582], [-10.408, 9.0, 11.582], [-10.728, 5.885, 11.582], [-6.885, 11.77, 11.582], [-1.121, 4.846, 11.582], [-1.441, 1.731, 11.582], [2.402, 7.616, 11.582], [-4.323, 5.193, 11.582], [-4.644, 2.077, 11.582], [-0.801, 7.962, 11.582], [-5.764, 6.924, 10.036], [-6.085, 3.808, 10.036], [-2.242, 9.693, 10.036], [-2.562, 6.577, 10.036], [-8.967, 7.27, 10.036], [-9.287, 4.154, 10.036], [-5.444, 10.039, 10.036], [0.32, 3.116, 10.036], [0.0, 0.0, 10.036], [-8.646, 10.385, 10.036], [-2.882, 3.462, 10.036], [0.961, 9.347, 10.036], [0.64, 6.231, 10.036], [-4.323, 5.193, 8.385], [-4.644, 2.077, 8.385], [-0.801, 7.962, 8.385], [-1.121, 4.846, 8.385], [-7.526, 5.539, 8.385], [-3.683, 11.424, 8.385], [-4.003, 8.308, 8.385], [-10.728, 5.885, 8.385], [-6.885, 11.77, 8.385], [-7.205, 8.654, 8.385], [-1.441, 1.731, 8.385], [2.402, 7.616, 8.385], [-10.408, 9.0, 8.385], [-2.882, 3.462, 7.0], [0.961, 9.347, 7.0], [0.64, 6.231, 7.0], [0.32, 3.116, 7.0], [-6.085, 3.808, 7.0], [-2.242, 9.693, 7.0], [-2.562, 6.577, 7.0], [-9.287, 4.154, 7.0], [-5.444, 10.039, 7.0], [-5.764, 6.924, 7.0], [-8.326, 13.501, 7.0], [-8.646, 10.385, 7.0], [-8.967, 7.27, 7.0]]}, "structure_after_dft": {"cell_A": [[4.163, 9.0, 0.0], [-12.489, 4.5, 0.0], [0.0, 0.0, 29.849]], "symbols": ["Sn", "Sn", "Se", "Se", "Sn", "Sn", "Se", "Se", "Sn", "Sn", "Se", "Se", "Sn", "Sn", "Se", "Se", "Sn", "Sn", "Se", "Se", "Sn", "Sn", "Se", "Se", "Sn", "Sn", "Se", "Se", "W", "W", "W", "W", "W", "W", "W", "W", "W", "W", "W", "W", "W", "W", "W", "W", "W", "W", "W", "W", "W", "W", "W", "W", "W", "W", "W", "W", "W", "W", "W", "W", "W", "W", "W", "W", "W", "W", "W", "W", "W", "W", "W", "W", "W", "W", "W", "W", "W", "W", "W", "W", "W", "W", "W", "W", "W", "W", "W", "W", "W", "W", "W", "W", "W", "W", "W", "W", "W", "W", "W", "W", "W", "W", "W", "W", "W", "W", "W", "W", "W", "W", "W", "W", "W", "W", "W", "W", "W", "W", "W"], "positions_A": [[-9.907, 12.001, 18.006], [-6.718, 12.829, 21.083], [-8.451, 10.646, 20.832], [-6.788, 13.206, 18.352], [-9.548, 15.337, 18.018], [-7.132, 17.255, 20.721], [-8.84, 15.156, 20.611], [-6.693, 17.64, 17.935], [-3.86, 11.404, 17.962], [-2.122, 13.373, 21.226], [-4.226, 11.578, 20.563], [-1.814, 14.371, 18.49], [-4.432, 14.802, 18.436], [-2.687, 17.536, 20.674], [-4.746, 15.736, 20.916], [-3.118, 17.817, 17.819], [-0.733, 7.781, 18.076], [2.112, 7.385, 22.517], [0.045, 5.714, 22.813], [1.238, 8.221, 20.134], [-0.462, 11.146, 17.999], [1.771, 13.25, 21.062], [-0.34, 11.456, 20.651], [1.417, 14.034, 18.333], [0.235, 17.18, 17.993], [2.17, 16.528, 22.806], [0.254, 14.712, 22.691], [1.8, 17.369, 20.168], [0.996, 9.353, 16.272], [0.73, 6.183, 16.254], [0.309, 3.103, 16.151], [0.068, 0.034, 16.301], [-2.223, 9.682, 16.239], [-2.552, 6.489, 16.273], [-2.847, 3.511, 16.33], [-5.475, 9.946, 16.214], [-5.872, 6.945, 16.357], [-6.111, 3.875, 16.33], [-8.607, 10.365, 16.178], [-8.962, 7.437, 16.285], [-9.361, 4.121, 16.272], [2.404, 7.626, 14.754], [2.108, 4.532, 14.696], [-10.737, 5.898, 14.742], [-6.877, 11.746, 14.74], [-0.786, 7.955, 14.763], [-1.105, 4.842, 14.74], [-1.466, 1.715, 14.725], [-4.005, 8.294, 14.756], [-4.338, 5.19, 14.766], [-4.646, 2.083, 14.765], [-7.197, 8.64, 14.701], [-7.559, 5.544, 14.792], [-3.682, 11.425, 14.762], [-8.646, 10.385, 13.166], [-8.967, 7.27, 13.166], [-9.287, 4.154, 13.166], [-5.444, 10.039, 13.166], [0.64, 6.231, 13.166], [0.32, 3.116, 13.166], [-8.326, 13.501, 13.166], [-2.562, 6.577, 13.166], [-2.882, 3.462, 13.166], [0.961, 9.347, 13.166], [-5.764, 6.924, 13.166], [-6.085, 3.808, 13.166], [-2.242, 9.693, 13.166], [-7.205, 8.654, 11.608], [-7.526, 5.539, 11.608], [-3.683, 11.424, 11.608], [-4.003, 8.308, 11.608], [-10.408, 9.0, 11.608], [-10.728, 5.885, 11.608], [-6.885, 11.77, 11.608], [-1.121, 4.846, 11.608], [-1.441, 1.731, 11.608], [2.402, 7.616, 11.608], [-4.323, 5.193, 11.608], [-4.644, 2.077, 11.608], [-0.801, 7.962, 11.608], [-5.764, 6.924, 10.049], [-6.085, 3.808, 10.049], [-2.242, 9.693, 10.049], [-2.562, 6.577, 10.049], [-8.967, 7.27, 10.049], [-9.287, 4.154, 10.049], [-5.444, 10.039, 10.049], [0.32, 3.116, 10.049], [0.0, 0.0, 10.049], [-8.646, 10.385, 10.049], [-2.882, 3.462, 10.049], [0.961, 9.347, 10.049], [0.64, 6.231, 10.049], [-4.323, 5.193, 8.433], [-4.644, 2.077, 8.433], [-0.801, 7.962, 8.433], [-1.121, 4.846, 8.433], [-7.526, 5.539, 8.433], [-3.683, 11.424, 8.433], [-4.003, 8.308, 8.433], [-10.728, 5.885, 8.433], [-6.885, 11.77, 8.433], [-7.205, 8.654, 8.433], [-1.441, 1.731, 8.433], [2.402, 7.616, 8.433], [-10.408, 9.0, 8.433], [-2.882, 3.462, 7.052], [0.961, 9.347, 7.052], [0.64, 6.231, 7.052], [0.32, 3.116, 7.052], [-6.085, 3.808, 7.052], [-2.242, 9.693, 7.052], [-2.562, 6.577, 7.052], [-9.287, 4.154, 7.052], [-5.444, 10.039, 7.052], [-5.764, 6.924, 7.052], [-8.326, 13.501, 7.052], [-8.646, 10.385, 7.052], [-8.967, 7.27, 7.052]]}}], "notes_on_the_results": {"notes": ["a bond in the sheet has changed by over 10%, so the barriers only say where the free sheet's edges would lie"]}, "run_times": ["starting structure from the learned potential PET-MAD, 2 runs (106 to 119 atoms): 86 to 181 s each on 16 vCPUs (AMD EPYC).", "r²SCAN+rVV10 relaxation in our DFT code, 2 runs (106 to 119 atoms): 874 to 2,681 s each on 60 vCPUs (AMD EPYC, Intel Xeon).", "r²SCAN+rVV10 single point in our DFT code, 2 runs (106 to 119 atoms): 150 to 349 s each on 60 vCPUs (AMD EPYC, Intel Xeon).", "r²SCAN+rVV10 single points on the whole and its two parts in our DFT code, 2 runs (106 to 119 atoms): 230 to 327 s each on 60 vCPUs (Intel Xeon)."]}